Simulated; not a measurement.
{"formula": "Mg3CdO4", "space_group": "Pmmm", "property": "Seebeck coefficient against doping and temperature", "of": {"carriers": "holes"}, "method": {"name": "Boltzmann equation at a constant relaxation time, on HSE06's bands with spin–orbit coupling, as our own script fitted them to its levels and r²SCAN's", "program": "The DFT code and BoltzTraP2 26.3.1", "known_error": "In our only tests with gaps over 1 eV in r²SCAN, on three oxides and TiCoSb, whose gaps reach 2.2 eV, it fell short of all 14 measured coefficients, typically by a third."}, "notes": ["BoltzTraP2 interpolated the bands from 342 k-points that symmetry leaves distinct, and misses further points near the edges by about 1 meV.", "Each mass is that of one parabolic band with as many holes and the same conductivity or Seebeck coefficient.", "The values without an axis are for grains of all orientations side by side.", "While one sign of carrier conducts, the coefficient depends on how the relaxation time changes with energy, and not on its length. The second set of values has scattering in proportion to the density of states, which in doped crystals missed measurements by more, nearly always falling short, and sometimes had the wrong sign.", "Doping only moves the Fermi level in the static crystal's bands, which is crude at 10²¹ per cm³. Phonon drag and polarons are left out, and whether the crystal can be so doped or so heated isn't calculated.", "The remaining notes are on the crystal's structure and ground state.", "The gap in r²SCAN is typically 20 to 30% too narrow, by our tests."], "caution": "Some of these results are doubtful; see the notes after them.", "values": {"net_doping_per_cm3": [1e+18, 1e+19, 1e+20, 1e+21], "seebeck_coefficient_microvolt_per_K": {"300 K": [596, 398, 204, 54], "600 K": [672, 474, 278, 103], "900 K": [722, 523, 326, 145]}, "seebeck_coefficient_with_scattering_by_density_of_states_microvolt_per_K": {"300 K": [569, 372, 182, 37], "600 K": [642, 444, 248, 69], "900 K": [681, 483, 285, 97]}, "seebeck_coefficient_by_axis_microvolt_per_K": {"a": {"300 K": [600, 403, 211, 57], "600 K": [680, 482, 285, 102], "900 K": [724, 526, 328, 140]}, "b": {"300 K": [598, 400, 206, 56], "600 K": [676, 478, 282, 109], "900 K": [727, 529, 332, 151]}, "c": {"300 K": [592, 394, 199, 48], "600 K": [663, 465, 268, 91], "900 K": [709, 511, 314, 132]}}, "conductivity_over_relaxation_time_1e18_per_ohm_m_s": {"300 K": [0.023, 0.23, 2.3, 23], "600 K": [0.023, 0.23, 2.3, 23], "900 K": [0.023, 0.23, 2.3, 22]}, "conductivity_over_relaxation_time_by_axis_1e18_per_ohm_m_s": {"a": {"300 K": [0.0041, 0.041, 0.41, 4.7], "600 K": [0.0043, 0.043, 0.44, 4.5], "900 K": [0.0043, 0.043, 0.43, 4.3]}, "b": {"300 K": [0.042, 0.42, 4.3, 44], "600 K": [0.043, 0.43, 4.3, 44], "900 K": [0.043, 0.43, 4.3, 43]}, "c": {"300 K": [0.023, 0.23, 2.3, 21], "600 K": [0.022, 0.22, 2.2, 20], "900 K": [0.02, 0.2, 2.0, 18]}}, "fermi_level_below_the_valence_band_top_eV": {"300 K": [-0.12, -0.06, 0.01, 0.17], "600 K": [-0.28, -0.16, -0.04, 0.16], "900 K": [-0.47, -0.29, -0.11, 0.14]}, "conductivity_mass_in_electron_masses": {"300 K": [1.2, 1.2, 1.2, 1.2], "600 K": [1.2, 1.2, 1.2, 1.2], "900 K": [1.2, 1.2, 1.3, 1.3]}, "seebeck_mass_in_electron_masses": {"300 K": [2.2, 2.2, 2.1, 1.8], "600 K": [2.0, 2.0, 2.0, 1.9], "900 K": [2.0, 2.0, 1.9, 1.9]}, "highest_power_factor_over_relaxation_time_1e10_W_per_m_K2_s": {"300 K": 10, "600 K": 25, "900 K": 46}, "doping_at_that_power_factor_per_cm3": {"300 K": 2e+20, "600 K": 5e+20, "900 K": 1e+21}, "seebeck_coefficient_at_that_power_factor_microvolt_per_K": {"300 K": 155, "600 K": 146, "900 K": 145}, "gap_of_these_bands_eV": 3.43}, "structure": {"cell": {"a": 3.06, "b": 4.381, "c": 6.207}, "sites": [["Mg", "1a", 0, 0, 0], ["Mg", "2t", 0.5, 0.5, 0.2396], ["Cd", "1c", 0, 0, 0.5], ["O", "1e", 0, 0.5, 0], ["O", "1g", 0, 0.5, 0.5], ["O", "2s", 0.5, 0, 0.2234]], "relaxed_in": "r²SCAN", "starting_structure": "a calculated one from the Open Quantum Materials Database"}, "ground_state": {"method": "r²SCAN", "program": "dft", "energy_above_hull_meV_per_atom": 83, "magnetic_order": "none"}, "notes_on_the_results": {"notes": ["The bands are r²SCAN's, corrected by a fit to HSE06's own levels at 65 k-points. Near the edges the fit misses a point that is left out of it by about 1 meV, on average.", "The bands have a gap of 3.43 eV, against a gap of 2.57 eV in r²SCAN with spin–orbit coupling.", "Within 0.3 eV of their top, the valence bands have maxima at the zone-boundary point k = (0, 0.5, 0.5) (one valley). Here k is in the reciprocal axes of the conventional cell. Valleys with a barrier of under 15 meV between them count as one.", "The highest power factor is sought among the dopings of 10¹⁷ to 10²¹ per cm³ that give the coefficient the carriers' own sign, and leave the Fermi level within 0.5 eV of the gap. At 900 K it is still rising at one of those limits.", "The remaining notes are on the crystal's structure and ground state.", "Another structure of this formula, one built by analogy with a form of Ca₃CdO₄, in space group Cmmm, lies 6 meV per atom below the crystal."]}, "run_times": {"this_property": ["r²SCAN+SOC single point with band energies, 3 runs (8 atoms, 108 k-points): from 12 s (bands at 104 k-points) to 14 s (bands at 177 k-points) on 16 vCPUs (Intel Xeon), summing to 40 s.", "r²SCAN+SOC single point with band energies, 2 runs (8 atoms, 108 k-points): 14 s (bands at 22 k-points) and 15 s (bands at 11 k-points) on 4 vCPUs (Intel Xeon).", "Gaussian-process model of a hybrid's correction to the bands, 3 runs: 1 s each on 4 vCPUs (AMD EPYC), summing to 3 s.", "HSE06+SOC single point with band energies, 2 runs (8 atoms, 64 k-points, light settings): 39 s (bands at 19 k-points) and 68 s (bands at 24 k-points) on 16 vCPUs (Intel Xeon).", "BoltzTraP2, band interpolation and Boltzmann transport (8 atoms, 3 bands, 342 irreducible k-points): 5 s on 4 vCPUs (AMD EPYC).", "BoltzTraP2, band interpolation and search for valleys (8 atoms, 3 bands, 342 irreducible k-points): 4 s on 4 vCPUs (AMD EPYC).", "Together these used 42 vCPU-minutes."]}}